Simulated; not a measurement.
{"reaction": "MoCl3(NMe2)2 → MoCl2(NMe2)2 + Cl", "what": "Loss of Cl from trichlorobis(dimethylamido)molybdenum as a radical, in the gas", "ligands": {"NMe2": "dimethylamido"}, "about": "Each species is calculated as one uncharged molecule in vacuum, in its lowest form found, whatever its form in a real solid, liquid or vapour. Molecules are chosen to fill series, and some have never been made.", "series": ["Loss of Cl from MoCl3Z2 as a radical, in the gas", "Loss of Cl from MoClₙ(NMe2)₅₋ₙ as a radical, in the gas"], "method": {"program": "The DFT code, in Gaussian basis sets, with all electrons and scalar relativity (X2C).", "structures": "Shapes, conformers and spins were searched with the learned potential OrbMol-v2. The lowest few of each spin were then relaxed in PBE0-D3(BJ), which also gave the harmonic vibrations. That used x2c-TZVPPall on C and H, and the energies' basis on other atoms.", "energies": "Single points on those structures, each with a search for lower electronic states, in x2c-TZVPPall (quadruple zeta from K on) with added diffuse functions, and with no counterpoise correction. Open shells are unrestricted, and so is a singlet where that lowers it. Each species has the spin that is lowest in ωB97M-V, which is the main method. ωB97M(2) is a double hybrid. Its second-order term can fail badly for a partly filled d shell, above all in the first row.", "CCSD(T)": "On restricted Hartree–Fock orbitals, in x2c-TZVPPall, plus MP2's change on going to x2c-QZVPPall with added diffuse functions. Hf to Hg instead have cc-pwCVTZ-PP and cc-pwCVQZ-PP, with core potentials. The valence is correlated, with any shells just under it, and the rest is frozen. It isn't extrapolated to a complete basis.", "thermal_terms": "An ideal gas at 1 bar, of rigid rotors with PBE0-D3(BJ)'s unscaled harmonic vibrations. The entropy of modes under about 100 cm⁻¹ is damped by Grimme's formula. Only one conformer counts, so entropies and free energies of floppy molecules are rough. All the methods share these terms, and the spin–orbit shift.", "charges_and_bond_orders": "Intrinsic charges and spin populations come from the DFT code's own form of intrinsic atomic orbitals, and bond orders are Wiberg–Mayer indices in similar orbitals.", "spin_orbit_coupling": "Its shift is that of self-consistent two-component PBE0, in a triple-zeta basis with spin–orbit core potentials on heavy atoms. A light degenerate radical has its first-order lowering instead, and a free F, Cl or Br atom has its hydride's shift plus that lowering (an atom's from the DFT code's built-in PBE atom)."}, "check_against_measurements": "On 30 measured transition metals' bond enthalpies (nearly all to F, Cl or methyl, and none of them to Zr or Hf), ωB97M-V is off by a mean of 18 kJ/mol (4.8%), and passes the marks that were set beforehand. Its changes between like molecules are 23% off, and 47 of the 49 clear ones have the right sign. The other methods' mean errors are PBE0-D3(BJ) 3.7%, r²SCAN-D4 6.2%, ωB97M(2) 5.3%, CCSD(T) 3.8% on 25. CCSD(T)'s leaves out 1 case with a free Cu atom or opposed spins, withheld by a rule made after this check showed that such values can be far off.", "check_of_the_search": "Of 139 random reactions that were searched again, with 2.5 times the effort and other random starts, 0 of 263 species and 2 of 32 saddles came out over 4 kJ/mol lower. The largest fall in a barrier was 41 kJ/mol (13%). The reaction enthalpies moved by a mean of 0.1 kJ/mol (0.04%). That leaves out 1 whose repeat hadn't ended.", "doubts": ["Some of these results are doubtful; see the notes after them."], "products_less_reactants": {"enthalpy_at_298_K_kJ_per_mol": {"ωB97M-V": 262.2, "PBE0-D3(BJ)": 284.8, "r²SCAN-D4": 315.2, "ωB97M(2)": 275.2, "CCSD(T)": 275.7}, "agreement": "The 5 values agree on its sign. They span 53 kJ/mol, or 20% of ωB97M-V's.", "its_parts_kJ_per_mol": {"ωB97M-V electronic energy": 269.2, "spin–orbit shift": -3.8, "PBE0-D3(BJ) zero-point energy": -4.7, "heating to 298 K": 1.6}, "PBE0-D3(BJ)_entropy_at_298_K_J_per_mol_K": 122, "ωB97M-V_Gibbs_energy_at_1_bar_kJ_per_mol": {"298 K": 226, "500 K": 201, "700 K": 177}, "D3(BJ)_dispersion's_part_of_PBE0's_value_kJ_per_mol": 14.9}, "the_broken_bond_in_PBE0-D3(BJ)": {"ligand": "Cl", "distances_Å": {"Mo–Cl": 2.357}, "bond_order": 0.69, "relaxed_force_constant_N_per_m": 160, "ligand's_intrinsic_charge_e": -0.46, "ligand's_Bader_charge_e": -0.59, "electronic_energy_to_part_the_unrelaxed_fragments_kJ_per_mol": 385, "their_relaxation_afterwards_kJ_per_mol": {"the rest": -93, "the ligand": 0}}, "ceilings_on_the_rate": {"method": "A rough ceiling, as no path was searched: the equilibrium constant, times the rate at which the two products would rejoin if every collision of hard spheres 5 Å across did so, and at most kT/h. A barrier to rejoining, a change of spin or the need to line up makes the real rate lower, perhaps by powers of ten. It's the forward rate alone, in the high-pressure limit, so a small molecule at a reactor's pressure can be far slower, and a surface far faster. The rates aren't checked against measurements, and an error of 10 kJ/mol changes one 8-fold at 300 °C. The methods share their entropies, whose error can be tenfold too, and isn't in the spread.", "200 °C": {"log10_of_the_rate_per_s": {"ωB97M-V": -12.7, "PBE0-D3(BJ)": -15.2, "r²SCAN-D4": -18.6, "ωB97M(2)": -14.2, "CCSD(T)": -14.2}, "spread_across_methods_in_powers_of_ten": 5.9, "in_ωB97M-V": {"set_by": "the products' parting", "ΔH_kJ_per_mol": 262, "log10_of_the_prefactor_of_exp(−ΔH/RT)_per_s": 16.2}}, "300 °C": {"log10_of_the_rate_per_s": {"ωB97M-V": -7.7, "PBE0-D3(BJ)": -9.8, "r²SCAN-D4": -12.6, "ωB97M(2)": -8.9, "CCSD(T)": -8.9}, "spread_across_methods_in_powers_of_ten": 4.8, "in_ωB97M-V": {"set_by": "the products' parting", "ΔH_kJ_per_mol": 262, "log10_of_the_prefactor_of_exp(−ΔH/RT)_per_s": 16.1}}, "400 °C": {"log10_of_the_rate_per_s": {"ωB97M-V": -4.2, "PBE0-D3(BJ)": -6.0, "r²SCAN-D4": -8.3, "ωB97M(2)": -5.2, "CCSD(T)": -5.3}, "spread_across_methods_in_powers_of_ten": 4.1, "in_ωB97M-V": {"set_by": "the products' parting", "ΔH_kJ_per_mol": 262, "log10_of_the_prefactor_of_exp(−ΔH/RT)_per_s": 16.1}}}, "species": [{"species": "MoCl3(NMe2)2", "name": "trichlorobis(dimethylamido)molybdenum", "formula": "C4H12Cl3MoN2", "spin": "doublet", "⟨S²⟩_in_ωB97M-V": 0.777, "starts_relaxed": {"by the learned potential": 32, "by DFT, until clearly higher": 1}, "in_PBE0-D3(BJ)": {"bonds_to_the_centre": [{"ligand": "Cl", "count": 2, "distances_Å": {"Mo–Cl": 2.357}, "bond_order": 0.69, "relaxed_force_constant_N_per_m": 160, "ligand's_intrinsic_charge_e": -0.46}, {"ligand": "Cl", "count": 1, "distances_Å": {"Mo–Cl": 2.322}, "bond_order": 0.77, "relaxed_force_constant_N_per_m": 182, "ligand's_intrinsic_charge_e": -0.42}, {"ligand": "NMe2", "count": 2, "distances_Å": {"Mo–N": 1.887}, "bond_order": 1.2, "relaxed_force_constant_N_per_m": 214, "ligand's_intrinsic_charge_e": 0.02}], "angles_degrees": {"Cl–Mo–Cl": [86, 172], "Cl–Mo–N": [91, 94, 95, 130, 131], "N–Mo–N": [99]}, "centre's_charge_e": {"intrinsic": 1.29, "Bader": 2.12}, "centre's_intrinsic_spin_population": 1.07, "dipole_moment_D": 5.96, "highest_filled_level_eV": -6.58, "orbital_gap_eV": 3.15, "zero_point_energy_kJ_per_mol": 441.5, "entropy_at_298_K_J_per_mol_K": 540, "strongest_harmonic_infrared_bands_[cm⁻¹,km/mol]": [[346, 129], [394, 114], [598, 54], [984, 108], [3022, 136]], "atoms_Å": "Mo 0.000 0.000 0.000; Cl 1.314 0.401 -1.915; Cl -1.802 -0.134 -1.458; Cl -1.563 -0.428 1.711; C 0.586 2.803 0.378; N 0.674 1.480 0.957; C 0.992 1.482 2.366; H 1.558 3.302 0.454; H -0.157 3.405 0.911; H 0.312 2.746 -0.674; H 1.213 0.474 2.710; H 1.853 2.132 2.548; H 0.139 1.856 2.944; C 0.770 -2.693 0.699; N 1.217 -1.322 0.579; C 2.653 -1.173 0.611; H 1.076 -3.095 1.671; H -0.315 -2.751 0.631; H 1.213 -3.311 -0.089; H 3.093 -1.568 -0.311; H 2.928 -0.125 0.691; H 3.062 -1.728 1.462"}}, {"species": "MoCl2(NMe2)2", "name": "dichlorobis(dimethylamido)molybdenum", "formula": "C4H12Cl2MoN2", "spin": "singlet", "spins_tried": ["singlet", "triplet"], "electronic_energies_of_other_low_spins_over_this_one_kJ_per_mol": {"triplet": {"ωB97M-V": 2.6, "PBE0-D3(BJ)": -7.6, "r²SCAN-D4": -12.5, "ωB97M(2)": 16.0}}, "starts_relaxed": {"by the learned potential": 66, "by DFT, until clearly higher": 2}, "in_PBE0-D3(BJ)": {"bonds_to_the_centre": [{"ligand": "Cl", "count": 2, "distances_Å": {"Mo–Cl": 2.293}, "bond_order": 0.79, "relaxed_force_constant_N_per_m": 216, "ligand's_intrinsic_charge_e": -0.44}, {"ligand": "NMe2", "count": 2, "distances_Å": {"Mo–N": 1.878}, "bond_order": 1.23, "relaxed_force_constant_N_per_m": 360, "ligand's_intrinsic_charge_e": -0.08}], "angles_degrees": {"Cl–Mo–Cl": [127], "Cl–Mo–N": [102, 108], "N–Mo–N": [110]}, "centre's_charge_e": {"intrinsic": 1.04, "Bader": 1.82}, "dipole_moment_D": 3.94, "highest_filled_level_eV": -5.02, "orbital_gap_eV": 3.28, "zero_point_energy_kJ_per_mol": 436.8, "entropy_at_298_K_J_per_mol_K": 497, "strongest_harmonic_infrared_bands_[cm⁻¹,km/mol]": [[415, 119], [975, 141], [1477, 49], [3006, 244], [3058, 50]], "atoms_Å": "Mo 0.000 0.000 0.000; Cl 0.384 -1.277 1.866; Cl 1.347 1.642 -0.866; C -1.669 1.955 1.264; N -1.657 0.784 0.408; C -2.981 0.255 0.175; H -0.651 2.302 1.452; H -2.146 1.736 2.226; H -2.215 2.777 0.786; H -3.476 0.026 1.127; H -3.603 0.981 -0.361; H -2.927 -0.662 -0.408; C 0.895 -2.117 -1.710; N -0.172 -1.166 -1.462; C -1.128 -1.112 -2.543; H 1.419 -1.889 -2.645; H 1.619 -2.101 -0.892; H 0.495 -3.136 -1.776; H -1.871 -0.340 -2.356; H -0.626 -0.882 -3.490; H -1.639 -2.076 -2.660"}}, {"species": "Cl", "name": "chlorine atom", "formula": "Cl", "smiles": "[Cl]", "spin": "doublet", "⟨S²⟩_in_ωB97M-V": 0.752}], "notes_on_the_results": {"doubts": ["The methods disagree on the spin of MoCl2(NMe2)2: the triplet is lower in PBE0-D3(BJ) and r²SCAN-D4. Every value is for the singlet.", "The DFT code warned of MoCl2(NMe2)2 in r²SCAN-D4 (unstable start), so that method's value is less sure."]}, "run_times": ["search over shapes, conformers and spins, with the learned potential OrbMol-v2, 2 runs (21 to 22 atoms): 142 to 310 s each on 4 vCPUs (AMD EPYC, Intel Xeon).", "PBE0-D3(BJ) relaxations and vibrations, in the DFT code, 2 runs (21 to 22 atoms): 809 to 1,145 s each on 8 vCPUs (AMD EPYC).", "single points in four functionals, with PBE0's charges and bond orders, in the DFT code, 3 runs (21 to 22 atoms): 265 to 512 s each on 8 vCPUs (AMD EPYC).", "PBE0-D3(BJ) relaxations and vibrations, in the DFT code (1 atoms): 5 s on 4 vCPUs (Intel Xeon).", "single points in four functionals, with PBE0's charges and bond orders, in the DFT code (1 atoms): 7 s on 4 vCPUs (Intel Xeon).", "PBE0 single points without and with spin–orbit coupling, in the DFT code, 2 runs (21 to 22 atoms): 137 to 183 s each on 8 vCPUs (AMD EPYC).", "CCSD(T) in a triple-zeta basis, and MP2 in a quadruple-zeta one, in the DFT code (22 atoms): 198 s on one H200.", "CCSD(T) in a triple-zeta basis, and MP2 in a quadruple-zeta one, in the DFT code (21 atoms): 29 s on one H100.", "PBE0 single points without and with spin–orbit coupling, in the DFT code (2 atoms): 3 s on 4 vCPUs (AMD EPYC).", "CCSD(T) in a triple-zeta basis, and MP2 in a quadruple-zeta one, in the DFT code (1 atoms): 4 s on 4 vCPUs (AMD EPYC).", "PBE0-D3(BJ) single points of the two unrelaxed fragments, in the DFT code (21 atoms): 65 s on 8 vCPUs (AMD EPYC)."]}